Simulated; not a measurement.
{"formula": "Si2Te3S", "space_group": "Cm", "property": "spin–orbit splittings at the band edges", "method": {"name": "r²SCAN with spin–orbit coupling", "program": "dft", "known_error": "In our tests on 11 semiconductors with no atom heavier than tellurium, r²SCAN's split-off energies were typically 5% under the measured ones (in Carrier and Wei, arXiv:cond-mat/0403409), while its gaps are usually too narrow, and its spin splittings have had only one test against measurement (Sakano et al., arXiv:1205.3005)."}, "notes": ["The bands, and so the gap, were made self-consistent with spin–orbit coupling, with no atom moved.", "Coordinates of k are in the reciprocal axes of the conventional cell.", "The remaining notes are on the crystal's structure and ground state.", "Without spin–orbit coupling, a narrow gap in r²SCAN+rVV10 of a compound of Sb, Te, Hg or Tl can be too wide as well as too narrow."], "structure": {"cell": {"a": 11.691, "b": 6.172, "c": 6.51, "beta": 122.78}, "sites": [["Si", "4b", 0, 0.2403, 0], ["Te", "2a", 0.1334, 0, 0.366], ["Te", "2a", 0.3617, 0, 0.0793], ["Te", "2a", 0.6263, 0, 0.8925], ["S", "2a", 0.894, 0, 0.717]], "relaxed_in": "r²SCAN+rVV10", "starting_structure": "a calculated one from the Open Quantum Materials Database"}, "values": {"r²SCAN_gap_without_the_coupling_eV": 0.9, "r²SCAN_gap_with_the_coupling_eV": 0.9, "valence_top_at": "near k = (0.73, 0, −0.66)", "conduction_bottom_at": "near k = (1, 0.01, 0)", "valence_spin_splitting_meV": 32, "conduction_spin_splitting_meV": 3, "conduction_spin_splitting_coefficient_α_eV_Å": 0.12}, "ground_state": {"method": "r²SCAN+rVV10", "program": "dft", "energy_above_hull_meV_per_atom": 52, "magnetic_order": "none"}, "notes_on_the_results": {"notes": ["Without the coupling, neither edge is a threefold level that lies clear of the other bands, so no split-off energy is given.", "Spins at the valence edge: the band's two branches lie 32 meV apart, with their spins along [0 1 0]. The edge is a valley away from the k-points at which time reversal makes them meet, so it has no linear coefficient. Of such points the band comes nearest to the edge at the zone-boundary point k = (1, 0, −0.5), 62 meV lower, near which its branches part by 2αk, with α of 0.14 eV Å along [0 1 0], 0.09 roughly along [1 0 3], and next to nothing at right angles to both.", "Spins at the conduction edge: the band's two branches lie 2.6 meV apart. The edge lies 0.011 Å⁻¹ from the zone-boundary point k = (1, 0, 0), where time reversal makes them meet, and under 1 meV lower than the band there. Near that point they part by 2αk, with a linear coefficient α of 0.12 eV Å along [0 1 0] and next to nothing across it. The spins keep mostly to one axis, along [1 0 −3]. Their component along it makes up 100% of their squared length, with each direction of k weighted by its splitting squared. By the same measure, Rashba's pattern makes up 43%."]}, "run_times": {"this_property": ["r²SCAN single point, 2 runs (6 atoms): 6 s (48 k-points) and 16 s (200 k-points) on 4 vCPUs (AMD EPYC).", "r²SCAN single point with band energies (6 atoms, 120 k-points, bands at 199 k-points): 10 s on 16 vCPUs (AMD EPYC).", "r²SCAN single point with band energies, 2 runs (6 atoms, 120 k-points): 9 s (bands at 10 k-points) and 15 s (bands at 26 k-points) on 4 vCPUs (AMD EPYC).", "r²SCAN+SOC single point with band energies (6 atoms, 72 k-points, with a search for the band edges over many further k-points): 70 s on 16 vCPUs (AMD EPYC).", "Together these used 24 vCPU-minutes."]}}